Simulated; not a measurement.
{"property": "XPS core-level shifts at a defect", "host": "wurtzite GaN", "formula": "GaN", "space_group": "P6_3mc", "defect": "F on a site of N next to Li on a site of Ga", "symbol": "F_N–Li_Ga(0)", "charge": 0, "series": ["Core-level shifts of F in wurtzite GaN", "Core-level shifts of Li in wurtzite GaN", "Core-level shifts of the host's atoms around a guest on a site of N next to Li on a site of Ga in wurtzite GaN"], "method": "Every value is calculated by DFT, and not measured, in the plane-wave PAW program VASP 6.6.1. The cell has 156 sites, on a lattice from r²SCAN in our DFT code, with one mean-value k-point, a cutoff of 410 eV, a finer grid for the density than usual and the PAW files F, Ga_d_GW, Li_GW and N. The start is the lowest state of this charge in an earlier search of many sites, shapes and spins, in r²SCAN and HSE06. Its relaxation is in the meta-GGA r²SCAN, as a closed shell. That state's bonds, charges and core levels are used to choose at most three atoms, within 5.5 Å of the defect. On that structure, r²SCAN, the screened hybrid HSE06 and the GGA PBEsol give each one's binding energy as the difference of two total energies (ΔSCF), without and with a whole core hole. Its electron leaves the cell, the valence electrons relax, and the atoms and the other core electrons are held. The hole has no spin, and there is no spin–orbit coupling. Such an energy holds a constant of the PAW file, so only its shift is given, from a reference in the same supercell. Our own code aligns each cell with the perfect one by its far atoms' core levels, and takes out the potential of a charged defect's images, as Kumagai and Oba's point charges (Phys. Rev. B 89, 195205) in the crystal's calculated static permittivity. Bader charges are from critic2, with the smooth valence density summed in the whole density's basins, so they can differ from all-electron ones. The warm-ups start from neutral atoms' density, which in a charged cell draws a harmless warning from VASP's mixer (BRMIX).", "definitions": "A positive shift is to a higher binding energy. It's that between two peaks of one sample, with one Fermi level, in the limit of few defects. A defect that moves the Fermi level also moves all the peaks together, which isn't counted. A charged defect's own potential is counted, with no screening by free carriers or by a nearby defect of the other sign. The initial-state part is from the Kohn–Sham core level in the ground state, and the screening part is the rest, which is negative where the electrons screen the hole better than at the reference. The final state is the one that an SCF with a closed shell reached, and there are no satellites, widths or intensities. Few atoms lie beside a dilute defect, so a shift doesn't show that its peak could be seen. A small v is a vacancy.", "lab_check": "This method missed its lab check, whose mark was a mean miss of 25%. On 36 shifts of a host's atom with one or two known bonds changed, r²SCAN's mean miss was 0.63 eV, or 56% of the measured shifts' mean size (59% in HSE06 and 52% in PBEsol). Of the 34 that were measured at 0.3 eV or more, it gave 33 the right sign and 1 almost no shift, but it gave the smaller shift of Si–H in silicon the wrong sign. All are lines of O, C, Si, Ge or As, so no metal's line was checked, and none was measured at a lone defect in a bulk crystal. They are of the same bond at a surface, at an interface or in a film, where its strain, screening and charge differ. Our shift was too large in 13 of the 14 where our defect was charged (mostly O–H), and too small in 15 of the 22 where it was neutral. On 6 shifts between two forms of a guest, mostly in heavily doped or implanted samples, r²SCAN's mean miss was 2.55 eV (89%), with every sign right. Most of that miss is from two shifts in SiO₂ between forms of opposite charge, which it made about 2.5 times too large.", "known_error": "In our tests in r²SCAN, a cell about twice as large moved 35 shifts at 16 charged defects by a mean 0.02 eV (1.5% of their mean size) and at most 0.08, and 12 shifts at 6 neutral ones by a mean 0.04 eV (6%) and at most 0.15, at a deep defect in silicon. A cutoff of 600 eV with harder PAW files for the light elements moved 20 shifts by a mean 0.01 eV (0.7%). Like atoms' core levels in the perfect cells differ by up to 0.04 eV, and mostly by under 0.01, so a shift of under 0.1 eV means little. Searching 61 defects again, with three times the random moves, found a lower state at 7 of their 183 stable charges (4%).", "lines": [{"line": "F 1s", "atom": "F1", "which": "the defect's own F", "neighbours_in_r²SCAN": "3 Ga at 2.11 to 2.16 Å and 1 Li at 2.23 Å", "Bader_charge_in_r²SCAN_e": -0.82, "against": "the line of F_N(+2) in the same crystal", "shift_eV": {"r²SCAN": -0.77, "HSE06": -0.8, "PBEsol": -0.75}, "agreement_between_methods": "The three methods agree on the sign. They span 0.05 eV, or 6% of their mean size.", "parts_in_r²SCAN_eV": {"initial_state": -0.96, "screening": 0.19}, "alignment_and_images_included_in_r²SCAN_eV": -0.75, "reference_sites_in_r²SCAN": [{"neighbours": "4 Ga at 2.19 to 2.28 Å", "Bader_charge_e": -0.83}]}, {"line": "Li 1s", "atom": "Li2", "which": "the defect's own Li", "neighbours_in_r²SCAN": "3 N at 1.96 to 1.98 Å and 1 F at 2.23 Å", "Bader_charge_in_r²SCAN_e": 0.84, "against": "the line of Li_Ga(-2) in the same crystal", "shift_eV": {"r²SCAN": 1.43, "HSE06": 1.48, "PBEsol": 1.41}, "agreement_between_methods": "The three methods agree on the sign. They span 0.07 eV, or 5% of their mean size.", "parts_in_r²SCAN_eV": {"initial_state": 1.32, "screening": 0.11}, "alignment_and_images_included_in_r²SCAN_eV": 0.65, "reference_sites_in_r²SCAN": [{"neighbours": "4 N at 2.03 to 2.04 Å", "Bader_charge_e": 0.83}]}, {"line": "N 1s", "atom": "N4", "which": "the N whose bonds the defect changes most, or one of several such, which is on or near a site of its own, 2.0 Å from the nearest part of the defect", "neighbours_in_r²SCAN": "3 Ga at 1.88 to 1.90 Å and 1 Li at 1.97 Å", "Bader_charge_in_r²SCAN_e": -1.66, "against": "the line of N in the perfect crystal", "shift_eV": {"r²SCAN": -1.04, "HSE06": -1.08, "PBEsol": -1.01}, "agreement_between_methods": "The three methods agree on the sign. They span 0.07 eV, or 7% of their mean size.", "parts_in_r²SCAN_eV": {"initial_state": -1.14, "screening": 0.1}, "alignment_and_images_included_in_r²SCAN_eV": -0.09, "reference_sites_in_r²SCAN": [{"neighbours": "4 Ga at 1.95 Å", "Bader_charge_e": -1.61}]}], "structure_in_r²SCAN": {"shape": "One F lies on a 4-fold site of N, with 3 Ga at 2.11 to 2.16 Å and 1 Li at 2.23 Å. One Li lies on a 4-fold site of Ga, with 3 N at 1.96 to 1.98 Å and 1 F at 2.23 Å. Those two atoms are 2.23 Å apart.", "largest_force_eV_per_Å": 0.02, "triplet_above_the_closed_shell_at_this_structure_and_k_point_eV": 2.95, "nearest_and_most_shifted_atoms": {"columns": "atom, x, y and z (Å from the defect's middle), Bader charge (e), and initial-state shift (eV; F 1s, Ga 2p, Li 1s and N 1s) from its own site in the perfect crystal, or for one of the defect's own atoms from its reference", "rows": ["F1 0.000 1.056 -0.360 -0.82 -0.96", "Li2 0.000 -1.056 0.360 +0.84 +1.32", "N3 1.651 -1.862 -0.335 -1.66 -1.14", "N4 -1.652 -1.862 -0.337 -1.66 -1.14", "N5 -0.002 -0.910 2.330 -1.65 -1.09", "Ga6 -1.771 1.926 0.394 +1.63 +0.86", "Ga7 1.774 1.932 0.399 +1.63 +0.87", "Ga8 0.000 0.899 -2.517 +1.63 +0.85", "Ga9 1.588 -3.641 0.313 +1.61 -0.39", "Ga10 -1.589 -3.642 0.314 +1.61 -0.39", "N11 1.588 3.679 -0.317 -1.61 +0.34", "N12 -1.589 3.679 -0.317 -1.61 +0.35", "Ga13 1.559 -1.823 2.893 +1.61 -0.37", "Ga14 -1.563 -1.821 2.893 +1.61 -0.37", "N15 1.599 1.840 -2.902 -1.61 +0.34", "N16 -1.599 1.841 -2.902 -1.61 +0.34"]}, "references": {"F_N(+2)": "One F lies on a 4-fold site of N, with 4 Ga at 2.19 to 2.28 Å.", "Li_Ga(-2)": "One Li lies on a 4-fold site of Ga, with 4 N at 2.03 to 2.04 Å."}, "primitive_cell_Å": ["3.1839 0.0000 0.0000", "-1.5920 2.7574 0.0000", "0.0000 0.0000 5.1846"], "supercell_matrix": [[3, -1, 1], [-2, -3, 2], [1, -2, -2]], "nearest_image_Å": 12.6}, "run_times": ["r²SCAN relaxation in VASP, with core levels and a triplet's single point, 3 runs (156 atoms): 1,032 to 1,344 s each on 16 vCPUs (AMD EPYC, Intel Xeon).", "r²SCAN relaxation of the perfect cell in VASP, with core levels (156 atoms): 701 s on 16 vCPUs (AMD EPYC).", "r²SCAN single point in VASP, and its Bader charges in critic2, 4 runs (156 atoms): 462 to 791 s each on 16 vCPUs (AMD EPYC, Intel Xeon).", "r²SCAN single points without a core hole and with each, in VASP, from a semilocal warm-up, 4 runs (156 atoms): 970 to 1,667 s each on 16 vCPUs (AMD EPYC).", "HSE06 single point without a core hole, in VASP, from a semilocal warm-up, 4 runs (156 atoms): 2,320 to 3,532 s each on 16 vCPUs (AMD EPYC).", "HSE06 single point with a core hole, in VASP, from a semilocal warm-up, 6 runs (156 atoms): 1,786 to 3,754 s each on 16 vCPUs (AMD EPYC, Intel Xeon).", "PBEsol single points without a core hole and with each, in VASP, from a semilocal warm-up, 4 runs (156 atoms): 486 to 990 s each on 16 vCPUs (AMD EPYC, Intel Xeon).", "PBEsol single point without a core hole, in VASP, from a semilocal warm-up (156 atoms): 181 s on 16 vCPUs (Intel Xeon)."]}